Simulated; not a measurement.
{"formula": "BaSrCaFeO6", "space_group": "F-43m", "property": "magnetic ground state among collinear orders", "method": {"name": "r²SCAN+U (U = 2.5 eV on Fe)", "program": "dft", "known_error": "On oxides and halides with a U in our tests, it told rightly whether a magnet has a net moment or is an antiferromagnet in 158 of 184, missed measured ordered moments by 0.3 μB on average, and gave an order to 10 of 11 that really have none. Its competing phases and elements may have used one too. Put on one zero, their energies agreed within 0.13 meV per atom in nine of ten, but about one magnetic run in fifty ended in another state."}, "notes": ["The moments are spins alone, and a site's is that within a sphere whose radius is about 0.4 of its atom's shortest bond."], "caution": "Some of these results are doubtful; see the notes after them.", "structure": {"cell": {"a": 8.15}, "sites": [["Ba", "4a", 0, 0, 0], ["Sr", "4b", 0.5, 0.5, 0.5], ["Ca", "4c", 0.25, 0.25, 0.25], ["Fe", "4d", 0.75, 0.75, 0.75], ["O", "24g", 0.5243, 0.25, 0.25]], "relaxed_in": "r²SCAN+U (U = 2.5 eV on Fe)", "starting_structure": "a calculated one from the Materials Project"}, "values": {"magnetic_order": "ferromagnetic", "kind_of_order_is_decided_in_this_method": true, "net_moment_μB_per_formula_unit": 4.0, "magnetisation_T": 0.34, "site_moments_μB": {"Fe": 2.56, "O": 0.17}, "spin_polarisation_at_fermi_level_percent": -100, "whole_band_gap_of_the_insulating_spin_eV": 1.95, "list_of_orders": [{"order": "parallel spins", "energy_meV_per_magnetic_atom": 0}, {"order": "spins opposed in 1/4 of the Fe–Fe pairs at 5.76 Å", "energy_meV_per_magnetic_atom": 24}, {"order": "spins opposed in half of the Fe–Fe pairs at 5.76 Å", "energy_meV_per_magnetic_atom": 49}, {"order": "spins opposed in 2/3 of the Fe–Fe pairs at 5.76 Å", "energy_meV_per_magnetic_atom": 76}]}, "ground_state": {"method": "r²SCAN+U", "program": "dft", "energy_above_hull_meV_per_atom": 98}, "notes_on_the_results": {"notes": ["By their coarse meshes of k-points, the list's energies can be several meV off.", "The polarisation is averaged over about 0.1 eV, and is negative since it favours the minority spin.", "This is the lowest state found from 12 collinear starts. The list's distances and energies, per Fe, are from rougher runs with fewer k-points, on the structure relaxed from parallel spins. With the two compared states relaxed and with the full k-points, the best other state of short period (spins opposed in half of the pairs at 5.76 Å) lies 41 meV per Fe higher. An order that turns over less often, as with two layers up and two down, or unevenly, as with one spin in four, lies closer to parallel spins, at +21 meV per Fe with the full k-points, but isn't counted as the best other state. The list leaves out the state without moments, which lies at +2802.", "The Fe ions lie on a symmetry axis and, by a rough count from the net moment, may have their d level partly filled. Uniform strains that split it led to no clearly lower state, but no run started from a Jahn–Teller distortion that alternates from ion to ion. So r²SCAN+U could have missed a gap that needs such a distortion, or an order of the orbitals or charges.", "The electrons with a U may settle in several states, and this is the lowest that a search found in this cell.", "It is a half-metal, with its gap in the majority spin.", "The crystal comes out as a metal with its U, which suits insulators: a U favours moments, and an order of charges or orbitals that would open a gap can be missed."]}}